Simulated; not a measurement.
{"film": "amorphous In–Zn oxide (In:Zn = 2:1)", "defect": "an oxygen vacancy", "method": "Plane-wave PAW DFT in VASP 6.6.1, with the potentials In_d, Ga_d_GW, Zn, O and H, at 450 eV, in a periodic amorphous cell of about 72 metal atoms, made self-consistent at the one k-point (¼, ¼, ¼). Each run begins with a rough one in PBEsol, which in a charged cell gives a BRMIX warning, as it starts from neutral atoms. Every run is a single point at a structure that r²SCAN relaxed in our DFT code, in a cell that a learned potential had quenched. A defect's structure is a minimum from a search about one site. It needn't be the lowest there, nor its charge the stable one. The cell has one defect for about 100 O, and a uniform background cancels any charge. Its O are matched to the perfect film's by the least movement, which also names any vacant site, and a distance from the defect is from the nearest of that site and its H. r²SCAN and LAK are meta-GGAs, and HSE06 is a screened hybrid. A quadrupole coupling, as NMR sees it, is C_Q = eQV_zz/h, where V_zz is the largest principal value in size of the electric field gradient at the nucleus, with the atoms at rest and no spin. η is that tensor's asymmetry, from 0 to 1, and near 1 the sign of C_Q means little. Q is 2.85783 for ²H, −25.58 for ¹⁷O, 772 for ¹¹⁵In, 107 for ⁷¹Ga and 122 for ⁶⁷Zn, in mb (Pyykkö, Mol. Phys. 116, 1328, 2018), the last good to 8%. The cores are frozen, so their polarisation is left out. The atoms described are any H, any hydroxyl's O, the nearest metal to any H on metal and, where electrons are trapped, the nearby metal or pair of metals whose spheres gain most s electrons in r²SCAN. Beside an H, those must also match the metals that hold the electrons in our DFT code. If that leaves no O or no metal, the most changed one is added, which is that within 4 Å whose 1s level the defect moves most, up or down. In, Ga and Zn count as bonded to O within 2.65, 2.35 and 2.5 Å, and to H within 2.45, 2.2 and 2.25, and H to O within 1.3.", "film's_making": "The film is modelled by 8 cubic, periodic and stoichiometric cells of 168 atoms, with no surface and no hydrogen of their own. A learned potential cooled each from a melt, at 30 K/ps from 1,900 to 700 K, at no pressure. Most compositions were cooled more slowly, but those like this one then tend to crystallise. r²SCAN relaxed the cells to zero pressure, though a cube keeps a shear stress of about 1 GPa, and aged them: it put a vacancy (neutral, and +2) or a proton at each O, or a hydride beside each metal atom, relaxed, undid that and relaxed again, and kept any form that was over 0.04 eV lower with no O–O or metal–metal bond. A wider search can still find lower ones. A sputtered or ALD film isn't made so, and its structure may differ.", "known_errors": "Against PySCF's r²SCAN with all electrons in 11 small molecules, the gradients at In, Ga and Zn were on average 10 to 12% too small with the usual potentials, and 2 to 4% with semicore ones, which free the next s and p shells. With either they were about 4% too small at O, and 3% too large at H. In four cells of amorphous InGaZnO₄, semicore potentials raised In's by 10%, Ga's by 9% and Zn's by 4%. No value here is corrected for that. In five defects' cells with the usual potentials, a cutoff of 600 eV or four k-points moved an element's in r²SCAN by under 1% on average. No larger cell was tried, and no second code has repeated a film.", "lab_check": "Against seven measured couplings of Zn, Ga and O in crystalline oxides and hydroxides, r²SCAN's median miss was 20%, which misses our bar of 15%, LAK's 20% and HSE06's 18%. r²SCAN's were 20 to 26% too small at three Ga, 43% at the one Zn, and up to 17% too large at three O. With semicore potentials, which we tried afterwards, its median miss was 18%. We found none at In or H, or in a film.", "series": "Quadrupole couplings: oxygen vacancies in amorphous In–Zn oxide (In:Zn = 2:1)", "cell": {"name": "cell 4, site 95", "atoms_with_no_defect": "In48 Zn24 O96", "side_Å": 13.02, "film's_density_g/cm³": 6.48}, "charge": "+2", "metals_about_the_vacant_site_in_the_perfect_film": "In3", "atoms_within_4_Å_of_the_defect_or_described_below,_by_their_numbers_in_this_cell,_xyz_in_Å": "the vacant site: 0.00 0.00 0.00; In 26: 0.64 -2.13 0.56; In 45: -1.41 1.66 -0.83; In 14: 1.92 1.36 0.38; O 108: 0.52 2.26 -0.87; O 89: 2.50 -0.60 0.62; O 116: -2.27 1.28 1.02; O 151: 0.79 1.56 2.20; O 154: 1.11 -2.35 -1.45; O 141: 0.25 -1.73 2.49; Zn 68: -2.87 -0.57 1.03; O 99: -2.67 -1.42 -0.75; In 2: 0.82 -0.04 3.51; In 22: -1.26 2.25 2.65; O 88: -2.38 1.27 -2.56; O 158: -0.87 -3.68 0.49; O 161: 3.30 1.71 -1.21", "nuclei": [{"nucleus": "¹⁷O of atom 108", "is": "the most changed O within 4 Å", "neighbours_(and_how_many_O_each_metal_has)": "In at 2.02 Å (4 O), In at 2.08 Å (5 O), In at 2.32 Å (6 O), In at 2.44 Å (6 O)", "from_the_defect_Å": 2.48, "in_the_perfect_film": "In at 2.08 Å (5 O), In at 2.15 Å (6 O), In at 2.19 Å (6 O), In at 2.23 Å (6 O)", "moved_from_there_Å": 0.33, "in_the_perfect_film_in_r²SCAN": {"C_Q_MHz": 1.6, "η": 0.25}, "C_Q_MHz": {"r²SCAN": -2.6, "LAK": -2.41, "HSE06": -2.74}, "η": {"r²SCAN": 0.73, "LAK": 0.73, "HSE06": 0.76}}, {"nucleus": "¹¹⁵In of atom 26", "is": "the most changed metal within 4 Å", "neighbours": "O at 2.01, 2.07, 2.12, 2.17 and 2.40 Å; nearest metal In at 2.93 Å", "from_the_defect_Å": 2.29, "in_the_perfect_film": "O at 2.06, 2.08, 2.12, 2.20 and 2.24 Å; nearest metal In at 3.01 Å", "moved_from_there_Å": 0.24, "in_the_perfect_film_in_r²SCAN": {"C_Q_MHz": 346, "η": 0.3}, "C_Q_MHz": {"r²SCAN": -339, "LAK": -337, "HSE06": -365}, "η": {"r²SCAN": 0.09, "LAK": 0.08, "HSE06": 0.1}}], "other_atoms_within_4_Å": {"columns": "the atom (and its neighbours), its distance from the defect in Å, C_Q in MHz in the perfect film in r²SCAN, the same here in r²SCAN, LAK and HSE06, and η here in r²SCAN", "rows": ["In 45 (4 O, was 5 O) 2.34 -144 236 232 254 0.54", "In 14 (5 O, was 6 O) 2.39 172 259 256 273 0.46", "O 89 (In4, was In3) 2.64 -1.73 3.06 2.90 3.21 0.51", "O 116 (In3Zn) 2.80 -2.66 2.75 2.54 2.87 0.65", "O 151 (In4) 2.81 1.38 1.53 1.36 1.68 0.52", "O 154 (In3) 2.98 5.46 5.83 5.39 6.11 0.61", "O 141 (In2Zn) 3.04 4.60 4.27 3.99 4.47 0.86", "Zn 68 (4 O) 3.10 18.1 16.8 17.2 17.2 0.81", "O 99 (In2Zn, was In2Zn2) 3.11 -1.48 3.64 3.45 3.81 0.79", "In 2 (5 O) 3.60 -214 232 230 245 0.86", "In 22 (6 O) 3.70 114 112 110 119 0.74", "O 88 (In3, was In3Zn) 3.72 2.90 5.14 4.84 5.35 0.12", "O 158 (In4) 3.82 0.51 0.50 -0.47 -0.51 0.85", "O 161 (In4) 3.91 -1.93 -2.18 -2.06 -2.32 0.41"]}, "run_times": ["r²SCAN ground state, with core levels and field gradients, in VASP, 2 runs (167 to 168 atoms): 707 to 843 s each on 16 vCPUs (AMD EPYC, Intel Xeon).", "LAK ground state, with core levels and field gradients, in VASP (167 atoms): 889 s on 16 vCPUs (Intel Xeon).", "HSE06 ground state, with core levels and field gradients, in VASP (167 atoms): 2,928 s on 16 vCPUs (AMD EPYC)."]}